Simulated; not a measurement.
{"title": "Au dissolved in Zr", "series": ["Au in elemental metals, on the host's site", "Guests in Zr, on the host's site"], "method": "Plane-wave PAW DFT in our DFT code, in a neutral periodic cell of the ideal crystal, of fixed size, at 0 K, with no zero-point energy or spin–orbit coupling. The learned potential PET-MAD-S 1.6 proposed starting structures, and gives none of the values. r²SCAN relaxed them with quicker settings: a 2×2×2 k-mesh, a smearing of 0.2 eV, coarser grids, larger cores for a host's late metals, and plane waves that fade out around 390 eV. r²SCAN's energies are single points at those structures, on a 5×5×4 mesh (interpolated from a coarser one) with that cutoff at 450 eV and a search for lower electronic and magnetic states, and are extrapolated from a smearing of 0.1 eV to none. PBEsol, RPBE and optB86b-vdW gave single points on the coarse mesh, with spin only where r²SCAN has moments and with those structures stretched to each one's own lattice, and take r²SCAN's correction for the mesh.", "definitions": "A solution energy is that of putting one guest atom in the crystal, and is positive where that costs energy. The guest comes from face-centred cubic Au. A removed host atom joins the host. A relaxation volume is by how much the defect would swell the crystal at a fixed shape (which the bulk modulus also assumes), from the cell's pressure. The strain energy is roughly what that swelling would take off the solution energy, and hasn't been taken off. A route's highest saddle includes the making of any vacancy, and so is its activation energy in equilibrium, along its easiest direction. Routes and sites that aren't listed aren't compared, and may be lower.", "known_errors": "These solution energies haven't been checked against measurements. In metals, solutes' activation energies by vacancies were on average 6% off the measured ones, and their differences 74%. That misses our mark for the differences. In tests, a final mesh 1.6 times as dense moved 9 solution energies by 0.03 eV on average (0.9% of their size, and 0.06 eV at most). Cells of twice the size moved 15 solution energies by 0.05 eV on average (1.4% of their size, and 0.19 eV at most). VASP in our DFT code's place moved 9 solution energies by 0.01 eV on average (0.3% of their size, and 0.03 eV at most).", "host": {"name": "Zr", "structure": "hexagonal close-packed", "space_group": "P6_3/mmc (194)", "r²SCAN lattice constants, Å": [3.245, 3.245, 5.155], "r²SCAN bulk modulus, GPa": 95, "supercell": "96 sites, at least 12.98 Å from their images"}, "sites": {"on the Zr site": {"solution energy, eV": {"r²SCAN": -0.73, "PBEsol": -0.85, "RPBE": -0.72, "optB86b-vdW": -0.84}, "agreement": "r²SCAN, PBEsol, RPBE and optB86b-vdW put it from -0.85 to -0.72 eV, a spread of 18% of r²SCAN's value.", "in r²SCAN": {"guest's nearest atoms' distances, Å": {"Zr": [3.13, 3.13, 3.13, 3.13, 3.13, 3.13, 3.21, 3.21, 3.21, 3.21, 3.21, 3.21]}, "guest's moment, μB": 0.0, "relaxation volume, Å³": -9.9, "those distances in the perfect crystal, Å": {"Zr": [3.19, 3.19, 3.19, 3.19, 3.19, 3.19, 3.24, 3.24, 3.24, 3.24, 3.24, 3.24]}, "guest's distance from the site, Å": 0.0, "largest move of a host atom, Å": 0.07, "strain energy of the fixed cell, eV": 0.01, "atoms around the guest (x y z from it, Å)": "Zr 0.00 1.84 2.53; Zr -1.59 -0.92 2.53; Zr 0.00 1.84 -2.53; Zr 1.59 -0.92 2.53; Zr -1.59 -0.92 -2.53; Zr 1.59 -0.92 -2.53; Zr 3.20 0.06 0.00; Zr 1.55 -2.81 0.00; Zr 1.65 2.75 0.00; Zr -1.56 -2.80 0.00; Zr -1.65 2.75 0.00; Zr -3.21 0.06 0.00"}}}, "compared": {"each route's highest saddle over the guest on its lowest site, eV": {"by vacancies": {"r²SCAN": 3.06, "PBEsol": 3.0, "RPBE": 2.7, "optB86b-vdW": 2.93}}}, "run_times": ["r²SCAN relaxation of the perfect supercell, in our DFT code (96 atoms): 91 s on 16 vCPUs (AMD EPYC).", "r²SCAN single points at the full cutoff, on the fine mesh with a search for lower electronic states, and on the coarse mesh, in our DFT code, 2 runs (96 atoms): 769 to 2,803 s each on 16 vCPUs (AMD EPYC, Intel Xeon).", "single points in PBEsol, RPBE, optB86b-vdW, in our DFT code, 2 runs (96 atoms): 165 to 307 s each on 8 vCPUs (AMD EPYC).", "relaxations of a reference crystal or molecule in each functional, in our DFT code, 4 runs (1 to 2 atoms): 7 to 15 s each on 8 vCPUs (AMD EPYC, Intel Xeon).", "a search for single sites' forms with the learned potential PET-MAD-S 1.6, which only proposes structures (96 atoms): 89 s on 4 vCPUs (AMD EPYC).", "r²SCAN relaxations of one site, in our DFT code (96 atoms): 161 s on 8 vCPUs (AMD EPYC)."]}